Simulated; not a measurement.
{"formula": "Li3Al2", "space_group": "R-3m", "property": "relaxed structure and ground state", "method": {"name": "PBEsol", "program": "dft", "in_general": "The crystal is relaxed with density functional theory in a plane-wave PAW code, using PBEsol, a GGA functional, with spin. DFT starts from a learned potential's guess (PET-MAD or PET-OMat) where that lies near the starting structure, and from the starting structure too where the guess goes far. A few collinear magnetic orders are tried wherever a moment survives, and the relaxation keeps the starting symmetry unless such an order lowers it. All this is at 0 K, for perfectly ordered crystals, without zero-point energy, spin–orbit coupling, a Hubbard U or long-range dispersion forces."}, "structure": {"cell": {"a": 4.43, "c": 14.011}, "sites": [["Li", "3a", 0, 0, 0], ["Li", "6c", 0, 0, 0.4032], ["Al", "6c", 0, 0, 0.1977]], "relaxed_in": "PBEsol", "starting_structure": "a calculated one from the Materials Project", "before_relaxation": {"space_group": "R-3m", "cell": {"a": 4.434, "c": 14.119}, "sites": [["Li", "3a", 0, 0, 0], ["Li", "6c", 0, 0, 0.4022], ["Al", "6c", 0, 0, 0.1964]]}}, "values": {"volume_Å3_per_atom": 15.87, "density_g_per_cm3": 1.56, "formation_energy_eV_per_atom": -0.179, "band_gap_eV": 0.0, "magnetic_order": "none"}, "notes_on_the_results": {"notes": ["Relaxed Li₃Al₂: space group R-3m, 5 atoms in the primitive cell, 15.87 Å³ per atom, 1.56 g/cm³", "Neighbours: Li1 has 6 Li at 2.74 Å and 8 Al (2 at 2.77 and 6 at 3.19 Å). Li2 has 7 Li (1 at 2.71, 3 at 2.74 and 3 at 3.22 Å) and 7 Al (3 at 2.72, 1 at 2.88 and 3 at 3.12 Å). Al has 3 Al at 2.70 Å and 11 Li at 2.72 to 3.19 Å.", "Formation energy: −0.179 eV per atom, from bcc Li (space group Im-3m) and fcc Al (space group Fm-3m).", "Magnetism: no moments survive from a start with parallel spins.", "Band gap (PBEsol): none, so it is a metal. The density of states at the Fermi level, averaged over about 0.1 eV, is 0.20 per eV per atom."]}, "run_times": {"this_calculation": ["PBEsol single point, 4 runs (5 atoms): from 3 s (448 k-points, light settings) to 4 s (448 k-points, spin-polarised, light settings) on 4 vCPUs (Intel Xeon), summing to 15 s.", "PBEsol relaxation, 2 runs (5 atoms): 7 s (675 k-points, 6 steps) and 7 s (11×11×11 k-mesh, 4 steps) on 4 vCPUs.", "PBEsol single point with band energies (5 atoms, 675 k-points, bands at 292 k-points): 5 s on 4 vCPUs (Intel Xeon).", "Together these used 2.3 vCPU-minutes."]}}